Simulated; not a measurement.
{"formula": "Ca2FeO3Br", "space_group": "P4/nmm", "property": "altermagnetism and spin splitting", "method": {"name": "r²SCAN+U+rVV10 (U = 2.5 eV on Fe)", "program": "dft", "known_error": "Its classing of a given order agreed with a second analysis for all 137 antiferromagnets in our tests, so it is as sure as the calculated order and structure."}, "notes": ["In the calculated order, spins are opposed in all of the Fe–Fe pairs at 3.83 Å and in none at 5.41 Å. The real crystal's pattern can be another.", "The remaining notes are on the crystal's structure and ground state.", "In our tests on oxides, the gap in r²SCAN with a U missed measured ones by 0.5 eV on average, and was about as often too wide as too narrow.", "r²SCAN+U+rVV10 can choose the wrong magnetic order, or give one to a crystal that really has none."], "structure": {"origin_choice": 2, "cell": {"a": 3.828, "c": 14.702}, "sites": [["Ca", "2c", 0.25, 0.25, 0.0873], ["Ca", "2c", 0.25, 0.25, 0.314], ["Fe", "2c", 0.25, 0.25, 0.8081], ["O", "2c", 0.25, 0.25, 0.9366], ["O", "4f", 0.75, 0.25, 0.2146], ["Br", "2c", 0.25, 0.25, 0.5926]], "relaxed_in": "r²SCAN+U+rVV10 (U = 2.5 eV on Fe)", "starting_structure": "a calculated one from the Materials Cloud three-dimensional crystals database, as copied in the data set Massive Atomic Diversity"}, "values": {"is_altermagnet": false, "largest_spin_moment_within_a_sphere_μB": 3.76}, "ground_state": {"method": "r²SCAN+U+rVV10", "program": "dft", "energy_above_hull_meV_per_atom": 0, "magnetic_order": "antiferromagnetic"}, "notes_on_the_results": {"notes": ["It isn't an altermagnet, since a translation takes one spin's atoms to the other's, which makes the two spins' bands the same at every k-point. None of the orders that were searched is one."]}}